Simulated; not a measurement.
{"formula": "TiAl3", "space_group": "Pm-3m", "property": "dilute substitutional solute", "of": {"solute": "Cu"}, "method": {"name": "r²SCAN supercell, relaxed in a fixed cell and corrected for its strain", "program": "dft", "known_error": "In pure non-magnetic metals, plain r²SCAN missed 22 measured heats of solution by 0.13 eV on average and up to 0.5, 32 changes of volume by 0.6 Å³ and up to 3.8, with transition metals' the worst, and 18 bindings with a vacancy by 0.07 eV and up to 0.2, and all three heats at saturation were 0.3 to 0.7 eV too high; no compound was checked."}, "notes": ["One atom of Cu took the place of one of Al or Ti in a supercell of 48 atoms that repeats every 9.7 Å, and the atoms were relaxed in the fixed cell. Each of two unlike sites was calculated."], "caution": "The crystal's structure or ground state is in some doubt; see the notes after the results.", "structure": {"cell": {"a": 3.956}, "sites": [["Ti", "1a", 0, 0, 0], ["Al", "3c", 0, 0.5, 0.5]], "relaxed_in": "r²SCAN", "starting_structure": "a calculated one from the Materials Cloud three-dimensional crystals database, as copied in the data set Massive Atomic Diversity"}, "values": {"replaces": "Al", "heat_of_solution_from_its_element_eV": -0.69, "chemical_potential_of_the_replaced_atom_for_that_heat_from_its_element_eV": -0.22, "heat_of_solution_at_saturation_eV": -0.22, "change_of_volume_Å3_per_solute_atom": -4.7, "strongest_binding_with_a_neighbouring_vacancy_that_is_not_rare_at_that_chemical_potential_eV": -0.14, "that_vacancy_is_of": "Ti"}, "ground_state": {"method": "r²SCAN", "program": "dft", "energy_above_hull_meV_per_atom": 33, "magnetic_order": "none"}, "notes_on_the_results": {"notes": ["Its heat of solution on Al is −0.69 eV, counted from fcc Cu (space group Fm-3m), so dissolving it gives off heat. That is for the growth of the host that favours the solute most, with a chemical potential, counted from the element at 0 K, of −0.22 eV for Al, in equilibrium with solid Ti₃Al₇ from Alexandria. The heat would be −0.06 eV on Ti, in the growth that favours each. So those differences needn't be site preferences. The Cu prefers the site of Al to that of Ti by 1.29 eV where the host is grown poorest in Al, and the site of Al to that of Ti by 0.41 eV where it is poorest in Ti. At saturation the heat on Al is −0.22 eV, with chemical potentials, counted from the elements at 0 K, of −0.38 eV for Cu and −0.13 eV for Al, in equilibrium with solid Ti₂CuAl₅ from our own calculations. That heat depends on how stable solid Ti₂CuAl₅ really is, for which only a predicted structure was used. With little or no cost even then, it may dissolve far beyond the dilute limit, or form a compound that isn't listed.", "With the Cu on Al, relaxing moves the nearest atoms: 4 Ti by 0.05 Å outwards; 8 Al by 0.07 Å inwards. The Cu stays on the site, and as nearest neighbours has 8 Al at 2.73 Å and 4 Ti at 2.85 Å. By the cell's stress and the host's bulk modulus, each atom of Cu would shrink the crystal by 4.7 Å³, or 31% of a mean atom's volume. The Cu has next to no moment.", "On Ti the Cu would change the volume by −2.1 Å³, and has 12 Al at 2.75 Å.", "Its binding energy with a vacancy of Ti at 2.80 Å is −0.14 eV, so they repel. There the Cu, which is on Al, moves 0.02 Å away from the empty site. With other neighbours it is −0.21 eV for Al at 2.80 Å. Each is counted from the solute and the vacancy in cells of their own, with every cell corrected for its strain. A lone vacancy takes 0.19 eV on Ti and 0.85 eV on Al, in the growth for which the heat of solution is given. A kind that takes over 0.3 eV more than the cheapest is rare, and its binding doesn't count.", "No site between the atoms was calculated. Each cell was relaxed again after the Cu, or a lone vacancy's neighbour, had been pushed 0.3 Å off its place, so that no symmetry could hold it. That gained no more than 0.02 eV. A lower form may still have been missed. Zero-point motion and the entropy of vibrations are left out.", "The remaining notes are on the crystal's structure and ground state.", "The crystal lies 33 meV per atom above another structure of this formula, in space group I4/mmm."]}, "run_times": {"this_property": ["Choice of a supercell: 3 s on 16 vCPUs (Intel Xeon).", "r²SCAN single point, 3 runs (4 atoms, 2,592 k-points): 10 to 18 s each on 4 vCPUs, summing to 45 s.", "r²SCAN single point, 14 runs: from 28 s (47 atoms, 3×3×3 k-mesh, spin-polarised) to 2.9 min (47 atoms, 6×6×6 k-mesh) on 16 vCPUs (AMD EPYC), summing to 16 min.", "r²SCAN relaxation in a fixed cell, 18 runs (3×3×3 k-mesh): from 16 s (48 atoms, 4 steps) to 47 s (48 atoms, 5 steps) on 16 vCPUs (AMD EPYC), summing to 9.6 min.", "Together these used 7.0 vCPU-hours.", "Its runs, timed or not, include those on the perfect crystal, but not any shared ones behind its elements' energies and its competing phases."]}}